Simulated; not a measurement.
{"formula": "InP", "space_group": "F-43m", "property": "relaxed structure and ground state", "method": {"name": "r²SCAN0", "program": "dft", "in_general": "The crystal is relaxed with density functional theory in a plane-wave PAW code, using r²SCAN0, a hybrid of r²SCAN with a quarter of exact exchange, with spin. DFT starts from a learned potential's guess (PET-MAD or PET-OMat) where that lies near the starting structure, and from the starting structure too where the guess goes far. A few collinear magnetic orders are tried wherever a moment survives, and the relaxation keeps the starting symmetry unless such an order lowers it. All this is at 0 K, for perfectly ordered crystals, without zero-point energy, spin–orbit coupling, a Hubbard U or long-range dispersion forces. Here r²SCAN relaxes each crystal first and searches its magnetic orders. r²SCAN0 then relaxes it again on a coarser k-mesh, and its energy is corrected to the usual mesh by the change that r²SCAN shows between the two. In HSE06, where we tested it, that leaves an error of about 2 meV per atom in an insulator, and up to 20 in a metal. Where both functionals give a crystal no moments and a gap of over 0.15 eV, and r²SCAN shows that the coarser mesh displaces its structure, that is corrected in the same way.", "caveats": ["r²SCAN0 is meant for wide gaps. In our tests, those that it put under 5 eV were 0.8 eV too wide on average."]}, "values": {"volume_Å3_per_atom": 25.34, "density_g_per_cm3": 4.78, "formation_energy_eV_per_atom": -0.445, "band_gap_eV": 2.31, "least_direct_gap_eV": 2.31, "magnetic_order": "none"}, "structure": {"cell": {"a": 5.874}, "sites": [["In", "4a", 0, 0, 0], ["P", "4c", 0.25, 0.25, 0.25]], "relaxed_in": "r²SCAN0", "starting_structure": "a measured one from the Crystallography Open Database", "before_relaxation": {"space_group": "F-43m", "cell": {"a": 5.869}, "sites": [["In", "4a", 0, 0, 0], ["P", "4c", 0.25, 0.25, 0.25]]}}, "measured": ["Measured at an unlisted temperature: a = 5.869 Å (Wyckoff, Crystal Structures, volume 1, 1963; COD 9008852). The relaxed volume is 0.3% larger."], "notes_on_the_results": {"notes": ["Relaxed InP: space group F-43m, 2 atoms in the primitive cell, 25.34 Å³ per atom, 4.78 g/cm³", "Neighbours: In has 4 P at 2.54 Å [InP₄ tetrahedron]. P has 4 In at 2.54 Å.", "Formation energy: −0.445 eV per atom, from tetragonal In (space group I4/mmm) and black P (space group Cmce; measured enthalpies usually start from red P or else from white P, which lies higher).", "Magnetism: no moments.", "r²SCAN had relaxed the crystal to 25.76 Å³ per atom.", "Band gap (r²SCAN0): 2.31 eV, direct, at Γ. On this structure r²SCAN's gap is 1.12 eV, and direct. r²SCAN0 is meant for wide gaps. In our tests, those that it put under 5 eV were 0.8 eV too wide on average."]}, "run_times": {"this_calculation": ["r²SCAN single point, 4 runs (2 atoms): from 1 s (1,024 k-points) to 2 s (9×9×9 k-mesh) on 4 vCPUs (Intel Xeon), summing to 6 s.", "r²SCAN relaxation (2 atoms, 6×6×6 k-mesh, 4 steps): 3 s on 4 vCPUs (Intel Xeon).", "r²SCAN0 relaxation (2 atoms, 5×5×5 k-mesh, 4 steps): 14 s on 16 vCPUs (Intel Xeon).", "r²SCAN single point with band energies, 2 runs (2 atoms, 6×6×6 k-mesh): 1 s (bands at 8 k-points) and 2 s (bands at 45 k-points) on 4 vCPUs (Intel Xeon).", "r²SCAN0 single point with band energies (2 atoms, 7×7×7 k-mesh, bands at 2 k-points): 8 s on 16 vCPUs (Intel Xeon).", "Together these used 6.7 vCPU-minutes."]}}